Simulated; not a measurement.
{"series": "A molecule breaks one of a surface atom's bonds (the etchant: H₂O; the surface: Si(100)-(2×1), with one Br on each dimer atom; the site: 1; the bond: to Br; the atom's end groups: Br; the atom's bonds to the solid: 3)", "what_changes": "the proton's relay", "about": "These values are gathered from the members' own records, and the series may have further members that aren't given here. A pair of members is compared in the methods that have both. The methods disagree on it if two put it in opposite orders, each by more than any stated margin, and it's otherwise too close to tell if one is within that margin. Signs are counted likewise. A percentage is null where the mean size is within the margin. Agreement between methods doesn't show that they're right.", "quantities": [{"quantity": "the adsorption energy, in eV", "methods_and_checks": ["Plane-wave PAW DFT on slabs in VASP 6.6.1, with no zero-point terms. A learned potential proposed the structures, r²SCAN+rVV10 converged them, and any other method is a single point on those. Where 17 saddles from the same search were set against experiments, mostly for small molecules on silicon and metals, r²SCAN+rVV10's energy from the gas was off by 0.38 eV on average (70% of their mean size), and too low in 16. Against seven measured activation energies of eliminations from silanes, halodisilanes and germanes in the gas, r²SCAN+rVV10 with zero-point terms was off by 0.18 eV on average (8%), and missed our mark on the changes between like reactions (0.28 eV off, or about 100% of their mean size). On those molecules ωB97M-V (7%) and CCSD(T) (5%) met our marks. The highest step of one atom's removal didn't predict the measured activation energies of eight whole etches of Si and SiO₂, and missed our mark. Three of those, all by halogens or their atoms, had a stage for which no path to a stable product was found, and the other five were off by 0.8 eV on average (about 80%). These checks, and any counts of repeated searches, are from calculations in our DFT code, another code. The quickest 26 of 28 steps that were searched afresh in both codes had the same sort of outcome, though in one a search found only a part of the path. Their r²SCAN+rVV10 barriers and other energies differed by a mean 0.018 eV (under 2%), and by at most 0.05 eV but for two reaction energies (0.13 and 0.28 eV), whose searches probably found different products. The other 2 weren't compared. RPBE has no dispersion term, so can put a state that dispersion binds, as it does a large adsorbed molecule, far too high. The methods' agreement is therefore also counted without it. A value “on a cluster” is a hybrid's on the slab, corrected to the named method on a cluster that is cut from it, and so isn't independent of that hybrid's."], "members": [{"member": "H₂O", "r²SCAN+rVV10": -0.63, "CCSD(T) on a cluster": -0.51, "HSE06-D3(BJ)": -0.57, "rev-vdW-DF2": -0.57, "RPBE": -0.14, "ωB97M-V on a cluster": -0.53}, {"member": "none", "note": "Its own record lists a doubt. Its path starts with one bond already parted, for which no saddle was located.", "r²SCAN+rVV10": -0.31, "CCSD(T) on a cluster": -0.23, "HSE06-D3(BJ)": -0.25, "rev-vdW-DF2": -0.26, "RPBE": 0.41, "ωB97M-V on a cluster": -0.27}], "agreement": {"margin": 0.03, "all methods but CCSD(T) on a cluster and RPBE and ωB97M-V on a cluster": {"on_each_member's_sign": {"agree": 2, "disagree": 0}, "on_each_pair's_order": {"agree": 1, "disagree": 0}}, "all methods": {"on_each_member's_sign": {"agree": 1, "disagree": 1}, "on_each_pair's_order": {"agree": 1, "disagree": 0}}, "HSE06-D3(BJ) against r²SCAN+rVV10": {"on_each_member's_sign": {"agree": 2, "disagree": 0}, "on_each_pair's_order": {"agree": 1, "disagree": 0}, "mean_difference": 0.06, "mean_absolute_difference_as_percent_of_the_mean_size": 12.8, "mean_absolute_difference_in_changes_between_members_as_percent_of_their_mean_size": 0.0}, "rev-vdW-DF2 against r²SCAN+rVV10": {"on_each_member's_sign": {"agree": 2, "disagree": 0}, "on_each_pair's_order": {"agree": 1, "disagree": 0}, "mean_difference": 0.055, "mean_absolute_difference_as_percent_of_the_mean_size": 11.7, "mean_absolute_difference_in_changes_between_members_as_percent_of_their_mean_size": 3.1}, "CCSD(T) on a cluster against r²SCAN+rVV10": {"on_each_member's_sign": {"agree": 2, "disagree": 0}, "on_each_pair's_order": {"agree": 1, "disagree": 0}, "mean_difference": 0.1, "mean_absolute_difference_as_percent_of_the_mean_size": 21.3, "mean_absolute_difference_in_changes_between_members_as_percent_of_their_mean_size": 12.5}, "RPBE against r²SCAN+rVV10": {"on_each_member's_sign": {"agree": 1, "disagree": 1}, "on_each_pair's_order": {"agree": 1, "disagree": 0}, "mean_difference": 0.605, "mean_absolute_difference_as_percent_of_the_mean_size": 128.7, "mean_absolute_difference_in_changes_between_members_as_percent_of_their_mean_size": 71.9}, "ωB97M-V on a cluster against r²SCAN+rVV10": {"on_each_member's_sign": {"agree": 2, "disagree": 0}, "on_each_pair's_order": {"agree": 1, "disagree": 0}, "mean_difference": 0.07, "mean_absolute_difference_as_percent_of_the_mean_size": 14.9, "mean_absolute_difference_in_changes_between_members_as_percent_of_their_mean_size": 18.8}}}, {"quantity": "the reaction energy, in eV", "methods_and_checks": ["Plane-wave PAW DFT on slabs in VASP 6.6.1, with no zero-point terms. A learned potential proposed the structures, r²SCAN+rVV10 converged them, and any other method is a single point on those. Where 17 saddles from the same search were set against experiments, mostly for small molecules on silicon and metals, r²SCAN+rVV10's energy from the gas was off by 0.38 eV on average (70% of their mean size), and too low in 16. Against seven measured activation energies of eliminations from silanes, halodisilanes and germanes in the gas, r²SCAN+rVV10 with zero-point terms was off by 0.18 eV on average (8%), and missed our mark on the changes between like reactions (0.28 eV off, or about 100% of their mean size). On those molecules ωB97M-V (7%) and CCSD(T) (5%) met our marks. The highest step of one atom's removal didn't predict the measured activation energies of eight whole etches of Si and SiO₂, and missed our mark. Three of those, all by halogens or their atoms, had a stage for which no path to a stable product was found, and the other five were off by 0.8 eV on average (about 80%). These checks, and any counts of repeated searches, are from calculations in our DFT code, another code. The quickest 26 of 28 steps that were searched afresh in both codes had the same sort of outcome, though in one a search found only a part of the path. Their r²SCAN+rVV10 barriers and other energies differed by a mean 0.018 eV (under 2%), and by at most 0.05 eV but for two reaction energies (0.13 and 0.28 eV), whose searches probably found different products. The other 2 weren't compared. RPBE has no dispersion term, so can put a state that dispersion binds, as it does a large adsorbed molecule, far too high. The methods' agreement is therefore also counted without it. A value “on a cluster” is a hybrid's on the slab, corrected to the named method on a cluster that is cut from it, and so isn't independent of that hybrid's. A relay comes back unchanged, so it can't change this energy. Any differences here only show which forms of the surface and the product each case's search found."], "members": [{"member": "H₂O", "r²SCAN+rVV10": 0.12, "CCSD(T) on a cluster": 0.22, "HSE06-D3(BJ)": 0.32, "rev-vdW-DF2": 0.18, "RPBE": 0.0, "ωB97M-V on a cluster": 0.23}, {"member": "none", "note": "Its own record lists a doubt.", "r²SCAN+rVV10": 0.1, "CCSD(T) on a cluster": 0.2, "HSE06-D3(BJ)": 0.3, "rev-vdW-DF2": 0.16, "RPBE": -0.02, "ωB97M-V on a cluster": 0.2}], "agreement": {"margin": 0.03, "all methods but CCSD(T) on a cluster and RPBE and ωB97M-V on a cluster": {"on_each_member's_sign": {"agree": 2, "disagree": 0}, "on_each_pair's_order": {"agree": 0, "disagree": 0, "too_close_to_tell": 1}}, "all methods": {"on_each_member's_sign": {"agree": 0, "disagree": 0, "too_close_to_tell": 2}, "on_each_pair's_order": {"agree": 0, "disagree": 0, "too_close_to_tell": 1}}, "HSE06-D3(BJ) against r²SCAN+rVV10": {"on_each_member's_sign": {"agree": 2, "disagree": 0}, "on_each_pair's_order": {"agree": 0, "disagree": 0, "too_close_to_tell": 1}, "mean_difference": 0.2, "mean_absolute_difference_as_percent_of_the_mean_size": 181.8, "mean_absolute_difference_in_changes_between_members_as_percent_of_their_mean_size": null}, "rev-vdW-DF2 against r²SCAN+rVV10": {"on_each_member's_sign": {"agree": 2, "disagree": 0}, "on_each_pair's_order": {"agree": 0, "disagree": 0, "too_close_to_tell": 1}, "mean_difference": 0.06, "mean_absolute_difference_as_percent_of_the_mean_size": 54.5, "mean_absolute_difference_in_changes_between_members_as_percent_of_their_mean_size": null}, "CCSD(T) on a cluster against r²SCAN+rVV10": {"on_each_member's_sign": {"agree": 2, "disagree": 0}, "on_each_pair's_order": {"agree": 0, "disagree": 0, "too_close_to_tell": 1}, "mean_difference": 0.1, "mean_absolute_difference_as_percent_of_the_mean_size": 90.9, "mean_absolute_difference_in_changes_between_members_as_percent_of_their_mean_size": null}, "RPBE against r²SCAN+rVV10": {"on_each_member's_sign": {"agree": 0, "disagree": 0, "too_close_to_tell": 2}, "on_each_pair's_order": {"agree": 0, "disagree": 0, "too_close_to_tell": 1}, "mean_difference": -0.12, "mean_absolute_difference_as_percent_of_the_mean_size": 109.1, "mean_absolute_difference_in_changes_between_members_as_percent_of_their_mean_size": null}, "ωB97M-V on a cluster against r²SCAN+rVV10": {"on_each_member's_sign": {"agree": 2, "disagree": 0}, "on_each_pair's_order": {"agree": 0, "disagree": 0, "too_close_to_tell": 1}, "mean_difference": 0.105, "mean_absolute_difference_as_percent_of_the_mean_size": 95.5, "mean_absolute_difference_in_changes_between_members_as_percent_of_their_mean_size": null}}}]}